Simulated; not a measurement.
{"formula": "Ag7AsS6", "space_group": "P2_13", "property": "electric field gradients and quadrupole couplings", "method": {"name": "r²SCAN", "program": "dft", "known_error": "In our tests on 74 crystals, 83 quadrupole couplings of various elements lay typically 10% from the measured ones, and within 25% four times in five, though small ones can be far off."}, "notes": ["The gradients are for atoms at rest. Vzz is the tensor's principal value of largest size. A coupling is the size of eQVzz/h, for the isotope's tabulated quadrupole moment Q (Stone, IAEA, INDC(NDS)-0833, 2021). A site's number counts its element's sites in the structure's order.", "The remaining notes are on the crystal's structure and ground state.", "r²SCAN puts Cu's and Ag's filled d levels too high, so such a compound's gap is typically 0.6 to 1.1 eV too narrow, and can close."], "structure": {"cell": {"a": 10.51}, "sites": [["Ag", "4a", 0.349, 0.349, 0.349], ["Ag", "12b", 0.0126, 0.2792, 0.0097], ["Ag", "12b", 0.0742, 0.8998, 0.7353], ["As", "4a", 0.7482, 0.7482, 0.7482], ["S", "4a", 0.217, 0.217, 0.217], ["S", "4a", 0.4819, 0.4819, 0.4819], ["S", "4a", 0.8691, 0.8691, 0.8691], ["S", "12b", 0.1294, 0.1219, 0.8631]], "relaxed_in": "r²SCAN", "starting_structure": "a measured one from the Crystallography Open Database"}, "values": {"sites": {"Ag1": {"Vzz_1e21_V_per_m2": -16.3, "asymmetry": 0.0}, "Ag2": {"Vzz_1e21_V_per_m2": 8.72, "asymmetry": 0.5}, "Ag3": {"Vzz_1e21_V_per_m2": -8.55, "asymmetry": 0.52}, "As": {"Vzz_1e21_V_per_m2": 1.28, "asymmetry": 0.0, "Vzz_axis": "along ⟨111⟩ (towards a neighbouring S)", "isotope": "75As", "quadrupole_coupling_size_MHz": 9.65, "highest_NQR_line_MHz": 4.83}, "S1": {"Vzz_1e21_V_per_m2": 0.89, "asymmetry": 0.0, "isotope": "33S", "quadrupole_coupling_size_MHz": 1.49, "highest_NQR_line_MHz": 0.744}, "S2": {"Vzz_1e21_V_per_m2": 2.24, "asymmetry": 0.0, "isotope": "33S", "quadrupole_coupling_size_MHz": 3.76, "highest_NQR_line_MHz": 1.88}, "S3": {"Vzz_1e21_V_per_m2": 18.5, "asymmetry": 0.0, "isotope": "33S", "quadrupole_coupling_size_MHz": 31.1, "highest_NQR_line_MHz": 15.5}, "S4": {"Vzz_1e21_V_per_m2": 19.3, "asymmetry": 0.16, "isotope": "33S", "quadrupole_coupling_size_MHz": 32.4, "highest_NQR_line_MHz": 16.3}}}, "ground_state": {"method": "r²SCAN", "program": "dft", "energy_above_hull_meV_per_atom": 0, "magnetic_order": "none"}, "notes_on_the_results": {"notes": ["Among the atoms of As, Vzz lies along 4 different directions.", "By Löwdin's projections, As's p orbital along the axis of Vzz holds 0.91 electrons, and the two across it 0.91 each on average. These counts move charge from anions to cations, so they compare only between sites with like neighbours, and to about 0.03 electron. In our tests an imbalance of under 0.2 electron followed the gradient poorly."]}, "run_times": {"this_property": ["r²SCAN single point with electric field gradients (56 atoms, 32 k-points): 33 s on 16 vCPUs (AMD EPYC).", "r²SCAN single point (56 atoms, 32 k-points): 49 s on 16 vCPUs (AMD EPYC).", "Together these used 22 vCPU-minutes."]}}